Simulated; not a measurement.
{"title": "A matched pair for the selective deposition of Mo: Mo(C₆H₆)₂, with no inhibitor, on oxidised Cu and on SiO₂", "precursor": "Mo(C₆H₆)₂ [bis(benzene)molybdenum]", "co-reactant": "H₂ [hydrogen]", "series": ["Selective deposition: Mo(C₆H₆)₂ [bis(benzene)molybdenum], with no inhibitor, on two surfaces. The first is each member in turn, and the second is amorphous SiO₂ with 4.1 OH per nm²", "Selective deposition: each precursor, with no inhibitor, on two surfaces. The first is Cu₂O(100) with 5.6 bridging OH per nm² (a model of copper's native oxide), and the second is amorphous SiO₂ with 4.1 OH per nm²"], "method": "Plane-wave PAW DFT, on periodic slabs. Learned potentials quenched any glass and proposed the poses and paths, and r²SCAN+rVV10 refined the lowest, so it gives the structures, bond lengths and charges. The other functionals' energies are single points on those structures, with hybrids only where the slab has a gap. A lower pose or path may exist, and only a few sorts of first reaction were searched.", "known_errors": "Such calculations failed our test of whether they predict a measured selectivity. A kinetic rule, which we fixed beforehand, turned their energies into a call of growth on one surface, on the other, or with no selectivity. It was right for 22 of 50 published cases (44%), where always saying “no selectivity” is right for 25. Of the 25 selective cases it got 6 and had 3 backwards, and it called 9 of the other 25 selective. Where all the functionals agreed it was right for 19 of 38. On 24 further cases it got 11, as does that same guess. This tests the slabs, the energies and that rule together, and says nothing of any one energy's accuracy. The simpler comparisons of rates that are given here weren't tested themselves, and neither they nor the methods' agreement should be read as a forecast of whether or where a film grows. Each surface is one small, ideal patch, which is taken to stay as it is. A rate is that of the most reactive site that was found, however scarce, so a face with few such sites can seem as reactive as one with many. Steps, grain boundaries, dirt, later reactions, the precursor's decomposition in the gas and the growth of nuclei are left out, so a ratio of first steps' rates isn't a film's selectivity. This method's transition states missed our check against measurements: r²SCAN+rVV10 put 18 of 19, mostly of small molecules on silicon and metals, lower against the gas than experiments do, and was off by 0.38 eV on average (76% of their mean size, or 3.7 decades in a rate at 250 °C), and rev-vdW-DF2 by 0.30 eV (59%). A second check judged r²SCAN+rVV10's mean errors by pass marks that we fixed beforehand. Its measurements are mostly of small molecules, and its desorptions mostly of weakly bound ones, near 200 K. The 55 free-energy barriers to desorption from metals were 22% off, mostly too high, which passes, but is no better than guessing one value for all (rev-vdW-DF2 was 30% off, mostly too low, and misses). Without Au and Ag r²SCAN+rVV10's error is 32%, which would miss. The 31 on bare oxides and graphite were 18% off, which passes (rev-vdW-DF2 was 29% off, and misses). The 20 prefactors of desorption were 1.5 decades off, mostly too high, which only just passes, but is no better than guessing one value for all. The 16 free-energy barriers to a first reaction on metals were 26% off, mostly too low, which misses (rev-vdW-DF2 was 26% off, mostly too low, and misses). The 14 free-energy barriers to a layer's decomposition on metals were 51% off, mostly too high, which misses, and is no better than guessing one value for all (rev-vdW-DF2 was 50% off, and misses). The worst was four times too high, in a perfect layer that left its fragments no free site, and 3 more layers gave no value. The 10 chances that a precursor reacts at a collision were 4.2 decades off, too high in 8, which misses, and is no better than guessing one value for all (rev-vdW-DF2 was 4.0 decades off, too high in 8, and misses). About half of those references are our estimates from the dose that saturates a face, whereas the calculation is for its best site. The 12 chances that H₂ or CH₄ reacts at a collision with a metal were 1.6 decades off, too high in 12, which passes (rev-vdW-DF2 was 1.0 decades off, too high in 10, and passes). The 43 full layers' densities were 27% off, which misses. On metals the outcome was right for 42 of 43 molecules that react on heating, and 18 of 27 that leave whole, which misses. Another 5 of its slowest cases hadn't ended. No rate was checked for a precursor of Mo, Ru or Hf, on a native oxide, or for any precursor on a layer. The SiO₂ slab isn't in its lowest form. The values here count from the slab as it was prepared, unless they say otherwise.", "definitions": "Energies are electronic ones, in eV, with no zero-point term. A binding energy, a top and a reaction energy count from the surface and the molecule apart, and are negative where they lie lower. A reaction's top is its highest saddle, or what stands in for one, and its products may lie higher still. Its barrier is that top above the whole molecule's bound state, as it's given. No barrier was searched between that state and the gas or a path's start, so the desorption barrier is taken as the binding's size. A reaction's values are those of the site where its path was followed, and its product may lie lower at another. A table of the fastest reaction's rates takes each method's own fastest at each temperature. A star marks what is bound to the surface, and ·H a molecule or ligand that has taken up a hydrogen.", "rates": {"about": "Rates are by transition-state theory, from each named method's energies on r²SCAN+rVV10's structures, with a value for each temperature. The spread is the range of the methods' logarithms. rev-vdW-DF2 and optB88-vdW are close kin, so their agreement shows little. Gases are ideal, with their translation, rigid rotation, symmetry number and spin. Calculated vibrations are r²SCAN+rVV10's harmonic ones, of the whole molecule and of the surface's light atoms that it engages. A small imaginary one counts as real, and any under 50 cm⁻¹ is raised to that. Estimated vibrations come from a rule of ours, which turns a gas's rigid motions into soft vibrations and is fitted to calculated ones, so their prefactors are only typical ones. On 919 calculated states, most of them outside that fit, it misses the free energy's thermal part by 12% on average (about 13-fold in a rate at 280 °C), and by far more with bulky ligands, so it's shifted to match a like calculated state where there is one. Where H₂ meets a precursor's fragment, the estimate for a top or an added product is instead the median of the like calculated ones, which misses those by 7% on average. Every site is taken to cover 0.2 nm², to match the calculated one, to ignore its neighbours and to trap each molecule that strikes it while it's empty. Desorption follows from that by detailed balance. “At once” marks a constant over kT/h, about 10¹³ s⁻¹, where this theory fails and no spread is given. A reaction's rate is how fast an unreacted site is converted for good, if that were its only reaction. A product can fall back until its by-product leaves, or until a further step uses it up, which is assumed to take a second. Only the time that a site spends unreacted is counted, so a rate can exceed that step's. The rate includes the wait for a molecule, so it can't exceed the collisions, and methods that all reach that limit may still differ on the barrier. Tunnelling, other conformers and a weakly bound molecule's free gliding are left out, so the spread isn't the whole error. These are single steps on an ideal face, and not rates of growth.", "celsius": [150, 250, 350], "pressures_Pa": {"precursor": 10, "co-reactant": 100}}, "surfaces": {"oxidised Cu": {"is": "Cu₂O(100) with 5.6 bridging OH per nm² (a model of copper's native oxide)", "note": "A real native oxide is disordered, can have Cu(II) at its top, and has the metal beneath it. This slab has none of those, and no Cu that lacks a bond.", "slab's_band_edges_from_the_vacuum_eV": {"r²SCAN+rVV10": {"highest_filled": -4.16, "lowest_empty": -3.0}, "HSE06-D3(BJ)": {"highest_filled": -4.9, "lowest_empty": -2.51}}}, "SiO₂": {"is": "amorphous SiO₂ with 4.1 OH per nm²", "note": "This is one patch of 1.5 nm² of one glass, whose sites differ from each other and from other patches'. It has strained small rings, and hollows about 5 Å deep.", "slab's_band_edges_from_the_vacuum_eV": {"r²SCAN+rVV10": {"highest_filled": -8.15, "lowest_empty": -1.93}, "HSE06-D3(BJ)": {"highest_filled": -9.09, "lowest_empty": -1.75}}}}, "precursor_on_the_clean_surfaces": {"oxidised Cu": {"cell": "1.43 nm², 120 atoms before the gas, 1×1 k-points and 540 eV", "whole_molecule": {"held_by": "no bond or hydrogen bond, going by distances", "shortest_distances_Å": {"its H to the face's Cu": 2.48}, "bader_charge_of_the_bound_molecule_e": 0.02, "binding_energy_eV": {"r²SCAN+rVV10": -0.98, "rev-vdW-DF2": -0.72, "optB88-vdW": -0.94, "HSE06-D3(BJ)": -1.05, "spread": "0.33 eV (34%)"}, "vibrations": "calculated", "desorption": {"log10_prefactor_per_second_at_250_C": 16.6, "log10_rate_constant_per_second": {"r²SCAN+rVV10": [6.2, 8.2, 9.5], "rev-vdW-DF2": [9.2, 10.7, 11.6], "optB88-vdW": [6.6, 8.5, 9.8], "HSE06-D3(BJ)": [5.3, 7.5, 8.9], "spread": [3.9, 3.2, 2.7]}}}, "fastest_reaction_by_r²SCAN+rVV10_at_250_C": {"equation": "Mo(C₆H₆)₂ → C₁₂H₁₁Mo* + H*, by C–H scission", "doubts": ["Some of these results are doubtful; see the notes after them."], "sort": "scission of one of its C–H bonds", "lengths_at_its_top_Å": {"C–H, parting": 1.36, "H–O, forming": 1.29, "C–Cu, forming": 2.04}, "bader_charge_of_the_gas's_atoms_at_its_end_e": 0.31, "barrier_eV": {"r²SCAN+rVV10": 1.64, "rev-vdW-DF2": 1.53, "optB88-vdW": 1.65, "HSE06-D3(BJ)": 2.03, "spread": "0.50 eV (30%)"}, "top_eV": {"r²SCAN+rVV10": 0.67, "rev-vdW-DF2": 0.81, "optB88-vdW": 0.71, "HSE06-D3(BJ)": 0.98, "spread": "0.31 eV (46%)"}, "reaction_energy_eV": {"r²SCAN+rVV10": -1.1, "rev-vdW-DF2": -0.79, "optB88-vdW": -0.93, "HSE06-D3(BJ)": -1.07, "spread": "0.31 eV (28%)"}, "vibrations": "calculated", "log10_prefactor_per_second_at_250_C": 13.1, "notes_on_the_results": {"doubts": ["Its reaction energy is that of a lower form of the product, to which no way was calculated."]}}, "log10_rate_of_the_fastest_reaction_per_site_per_second": {"r²SCAN+rVV10": [-6.8, -5.4, -4.6], "rev-vdW-DF2": [-8.6, -6.9, -6.7], "optB88-vdW": [-7.1, -5.6, -4.5], "HSE06-D3(BJ)": [-8.8, -6.9, -5.7], "spread": [2.0, 1.5, 2.2]}, "other_reactions": [{"equation": "O–H* + Mo(C₆H₆)₂ → O–Mo(C₆H₆)(C₆H₆·H)*", "r²SCAN+rVV10": {"top_eV": 0.48, "reaction_energy_eV": -0.23}, "notes_on_the_results": {"doubts": ["At 250 °C its product mostly falls back."]}}, {"equation": "Mo(C₆H₆)₂ → Mo(C₆H₆)* + C₆H₆", "doubts": ["Some of these results are doubtful; see the notes after them."], "r²SCAN+rVV10": {"top_eV": 0.72, "reaction_energy_with_the_by_product_in_the_gas_eV": 0.15, "the_same_with_the_product_settled_to_a_lower_form_which_the_rates_do_not_use_eV": -0.07}, "notes_on_the_results": {"doubts": ["Its saddle is DFT's version of a proposed path's top, and wasn't joined to the reactants and the product, so a higher one may lie on the way."]}}]}, "SiO₂": {"cell": "1.45 nm², 101 atoms before the gas, 1×1 k-points and 540 eV", "whole_molecule": {"held_by": "no bond or hydrogen bond, going by distances", "shortest_distances_Å": {"its Mo to the face's H": 2.81}, "bader_charge_of_the_bound_molecule_e": 0.11, "binding_energy_eV": {"r²SCAN+rVV10": -1.07, "rev-vdW-DF2": -0.94, "optB88-vdW": -1.21, "HSE06-D3(BJ)": -1.13, "ωB97M-V": -1.14, "spread": "0.27 eV (25%)"}, "vibrations": "calculated", "desorption": {"log10_prefactor_per_second_at_250_C": 16.7, "log10_rate_constant_per_second": {"r²SCAN+rVV10": [5.6, 7.7, 9.2], "rev-vdW-DF2": [7.2, 9.0, 10.2], "optB88-vdW": [4.0, 6.5, 8.1], "HSE06-D3(BJ)": [4.9, 7.2, 8.7], "ωB97M-V": [4.8, 7.1, 8.6], "spread": [3.2, 2.5, 2.1]}}}, "fastest_reaction_by_r²SCAN+rVV10_at_250_C": {"equation": "O–H* + Mo(C₆H₆)₂ → O–Mo(C₆H₆)(C₆H₆·H)*", "doubts": ["Some of these results are doubtful; see the notes after them."], "sort": "addition of the face's O–H to its C₆H₆ ligand and its Mo", "lengths_at_its_top_Å": {"O–H, parting": 3.29, "H–C, forming": 2.34, "Mo–O, forming": 2.79}, "bader_charge_of_the_gas's_atoms_at_its_end_e": 0.84, "barrier_eV": {"r²SCAN+rVV10": 1.08, "rev-vdW-DF2": 0.95, "optB88-vdW": 0.79, "HSE06-D3(BJ)": 1.28, "ωB97M-V": 1.22, "spread": "0.49 eV (45%)"}, "top_eV": {"r²SCAN+rVV10": 0.0, "rev-vdW-DF2": 0.01, "optB88-vdW": -0.42, "HSE06-D3(BJ)": 0.15, "ωB97M-V": 0.07, "spread": "0.57 eV"}, "reaction_energy_eV": {"r²SCAN+rVV10": -1.01, "rev-vdW-DF2": -0.96, "optB88-vdW": -1.34, "HSE06-D3(BJ)": -0.91, "ωB97M-V": -0.94, "spread": "0.43 eV (43%)"}, "vibrations": "calculated", "log10_prefactor_per_second_at_250_C": 12.3, "notes_on_the_results": {"doubts": ["By r²SCAN+rVV10 at 250 °C its product mostly falls back, so its rate rests on the assumed further step, and would be higher if that is quicker.", "Another proposed path, which might be lower, came to nothing in DFT.", "Its reaction energy is that of a lower form of the product, to which no way was calculated."]}}, "log10_rate_of_the_fastest_reaction_per_site_per_second": {"r²SCAN+rVV10": [-3.1, -5.2, -6.6], "rev-vdW-DF2": [-3.7, -5.7, -7.0], "optB88-vdW": [0.4, -2.0, -4.0], "HSE06-D3(BJ)": [-4.4, -6.2, -7.5], "ωB97M-V": [-4.0, -5.9, -7.2], "spread": [4.8, 4.2, 3.5]}, "other_reactions": [{"equation": "Mo(C₆H₆)₂ → Mo(C₆H₆)* + C₆H₆", "no_result": "DFT followed it, but its top, its product or its rate was unsound, so its values are left out. As calculated it wasn't clearly faster than those that are given, though it might be."}]}}, "co_reactant_on_the_clean_surface": {"oxidised Cu": {"cell": "1.43 nm², 120 atoms before the gas, 1×1 k-points and 540 eV", "whole_molecule": {"held_by": "no bond or hydrogen bond, going by distances", "shortest_distances_Å": {"its H to the face's Cu": 3.04}, "bader_charge_of_the_bound_molecule_e": -0.01, "binding_energy_eV": {"r²SCAN+rVV10": -0.09, "rev-vdW-DF2": -0.07, "optB88-vdW": -0.09, "HSE06-D3(BJ)": -0.1, "spread": "0.03 eV"}, "vibrations": "calculated", "desorption": {"log10_prefactor_per_second_at_250_C": 12.2, "log10_rate_constant_per_second": {"r²SCAN+rVV10": [12.2, 12.3, 12.2], "rev-vdW-DF2": [12.5, 12.4, 12.4], "optB88-vdW": [12.2, 12.2, 12.2], "HSE06-D3(BJ)": [12.1, 12.1, 12.1], "spread": [0.4, 0.3, 0.3]}}}, "fastest_reaction_by_r²SCAN+rVV10_at_250_C": {"equation": "OH* + H₂ → H* + H₂O", "sort": "condensation of its H–H with the face's O–H group", "lengths_at_its_top_Å": {"H–H, parting": 0.88, "H–O, forming": 1.52, "Cu–H, forming": 1.6}, "barrier_eV": {"r²SCAN+rVV10": 1.02, "rev-vdW-DF2": 1.06, "optB88-vdW": 1.12, "HSE06-D3(BJ)": 1.07, "spread": "0.10 eV (10%)"}, "reaction_energy_with_the_by_product_in_the_gas_eV": {"r²SCAN+rVV10": 0.1, "rev-vdW-DF2": 0.08, "optB88-vdW": 0.18, "HSE06-D3(BJ)": 0.02, "spread": "0.16 eV (160%)"}, "desorption_barrier_of_the_by_product_eV": "The products lie under 0.1 eV higher apart than where the path ended, which may be a strained state.", "vibrations": "calculated", "log10_prefactor_per_second_at_250_C": 10.5}, "log10_rate_of_the_fastest_reaction_per_site_per_second": {"r²SCAN+rVV10": [-7.4, -5.2, -3.7], "rev-vdW-DF2": [-8.1, -5.8, -4.2], "optB88-vdW": [-8.5, -6.1, -4.4], "HSE06-D3(BJ)": [-7.8, -5.5, -4.0], "spread": [1.1, 0.9, 0.7]}, "other_reactions": [{"equation": "H₂ → H* + H*", "doubts": ["Some of these results are doubtful; see the notes after them."], "notes_on_the_results": {"doubts": ["At 250 °C its product mostly falls back.", "A stretch of its way has no located saddle, and a higher one may lie there.", "A path with a saddle 0.29 eV lower was passed over, for its poorer product or its other stages."]}}]}}, "co_reactant_on_what_the_precursor_leaves_at_250_C": {"oxidised Cu": {"the_fragment": "It's the product of Mo(C₆H₆)₂ → C₁₂H₁₁Mo* + H*, by C–H scission. The fragment is taken as given. By r²SCAN+rVV10 at 250 °C and 10 Pa it forms at 10^-5.4 s⁻¹ for each site, and falls back at 10^-2.8 s⁻¹. That first reaction has doubts of its own. An atom that is called the face's may be the fragment's.", "cell": "1.43 nm², 145 atoms before the gas, 1×1 k-points and 540 eV", "whole_molecule": {"held_by": "no bond or hydrogen bond, going by distances", "shortest_distances_Å": {"its H to the face's O": 2.46}, "bader_charge_of_the_bound_molecule_e": -0.01, "binding_energy_eV": {"r²SCAN+rVV10": -0.11, "rev-vdW-DF2": -0.1, "optB88-vdW": -0.13, "HSE06-D3(BJ)": -0.13, "spread": "0.03 eV (27%)"}, "vibrations": "calculated", "desorption": {"log10_rate_constant_per_second": {"r²SCAN+rVV10": ["at once", "at once", 13.1], "rev-vdW-DF2": ["at once", "at once", 13.1], "optB88-vdW": [12.8, 12.9, 12.9], "HSE06-D3(BJ)": [12.7, 12.8, 12.9], "spread": [null, null, 0.2]}}}, "fastest_reaction_by_r²SCAN+rVV10_at_250_C": {"equation": "Mo(C₆H₆)(C₆H₅)* + H₂ → Mo(C₆H₅)(H₂)* + C₆H₆, with the co-reactant's H–H bond parted", "doubts": ["Its top is the highest structure on the lowest way through all that DFT's search calculated, and may be no true saddle.", "Some of these results are doubtful; see the notes after them."], "sort": "displacement of the fragment's C₆H₆", "lengths_at_its_top_Å": {"Mo–C, parting": 3.3, "Mo–H, forming": 1.83}, "barrier_eV": {"r²SCAN+rVV10": 1.38, "rev-vdW-DF2": 1.38, "optB88-vdW": 1.34, "HSE06-D3(BJ)": 1.4, "spread": "0.06 eV (4%)"}, "top_eV": {"r²SCAN+rVV10": 1.27, "rev-vdW-DF2": 1.27, "optB88-vdW": 1.22, "HSE06-D3(BJ)": 1.27, "spread": "0.05 eV (4%)"}, "reaction_energy_with_the_by_product_in_the_gas_eV": {"r²SCAN+rVV10": 1.41, "rev-vdW-DF2": 1.41, "optB88-vdW": 1.41, "HSE06-D3(BJ)": 1.56, "spread": "0.15 eV (11%)"}, "vibrations": "calculated and estimated", "log10_prefactor_per_second_at_250_C": 11.6, "notes_on_the_results": {"doubts": ["An approximate top stands in for its transition state, so its rate is rough.", "A stretch of that way, between two like minima, has no located saddle, and a higher one may lie there.", "Its top has no imaginary vibration among the atoms that were moved, so it's very flat, or needs more of the face to move."]}}, "log10_rate_of_the_fastest_reaction_per_site_per_second": {"r²SCAN+rVV10": [-11.2, -8.2, -6.2], "rev-vdW-DF2": [-11.2, -8.2, -6.2], "optB88-vdW": [-10.5, -7.7, -5.7], "HSE06-D3(BJ)": [-11.2, -8.2, -6.2], "spread": [0.7, 0.5, 0.5]}}, "SiO₂": {"the_fragment": "It's the product of O–H* + Mo(C₆H₆)₂ → O–Mo(C₆H₆)(C₆H₆·H)*. The fragment is taken as given. By r²SCAN+rVV10 at 250 °C and 10 Pa it forms at 10^-0.2 s⁻¹ for each site, and falls back at 10^5.0 s⁻¹. That first reaction has doubts of its own. ·H₂ marks a ligand that has taken up two hydrogens. An atom that is called the face's may be the fragment's.", "cell": "1.45 nm², 126 atoms before the gas, 1×1 k-points and 540 eV", "whole_molecule": {"held_by": "no bond or hydrogen bond, going by distances", "shortest_distances_Å": {"its H to the face's H": 2.26}, "bader_charge_of_the_bound_molecule_e": 0.0, "binding_energy_eV": {"r²SCAN+rVV10": -0.09, "rev-vdW-DF2": -0.09, "optB88-vdW": -0.11, "HSE06-D3(BJ)": -0.11, "ωB97M-V": -0.11, "spread": "0.02 eV"}, "vibrations": "calculated", "desorption": {"log10_rate_constant_per_second": {"r²SCAN+rVV10": ["at once", "at once", "at once"], "rev-vdW-DF2": ["at once", "at once", "at once"], "optB88-vdW": ["at once", "at once", 13.1], "HSE06-D3(BJ)": ["at once", "at once", 13.1], "ωB97M-V": ["at once", "at once", 13.1]}}}, "fastest_reaction_by_r²SCAN+rVV10_at_250_C": {"equation": "Mo(C₆H₆)(C₆H₆·H)* + H₂ → MoH(C₆H₆)(C₆H₆·H)* + H*, with that H on an atom that held the fragment, and then MoC₁₂H₁₄ leaves to the gas", "doubts": ["Some of these results are doubtful; see the notes after them."], "sort": "scission of its H–H bond across the fragment's bond to the face", "lengths_at_its_top_Å": {"H–H, parting": 0.75, "H–O, forming": 2.28, "Mo–H, forming": 2.45}, "barrier_eV": {"r²SCAN+rVV10": 0.69, "rev-vdW-DF2": 0.68, "optB88-vdW": 0.68, "HSE06-D3(BJ)": 0.66, "ωB97M-V": 0.68, "spread": "0.03 eV (4%)"}, "top_eV": {"r²SCAN+rVV10": 0.59, "rev-vdW-DF2": 0.6, "optB88-vdW": 0.57, "HSE06-D3(BJ)": 0.55, "ωB97M-V": 0.57, "spread": "0.05 eV (8%)"}, "reaction_energy_with_the_by_product_in_the_gas_eV": {"r²SCAN+rVV10": 1.17, "rev-vdW-DF2": 1.15, "optB88-vdW": 1.54, "HSE06-D3(BJ)": 1.14, "ωB97M-V": 1.25, "spread": "0.40 eV (34%)"}, "desorption_barrier_of_the_by_product_eV": {"r²SCAN+rVV10": 1.28, "rev-vdW-DF2": 1.19, "optB88-vdW": 1.52, "HSE06-D3(BJ)": 1.42, "ωB97M-V": 1.37, "spread": "0.33 eV (26%)"}, "vibrations": "calculated and estimated", "log10_prefactor_per_second_at_250_C": 11.7, "notes_on_the_results": {"doubts": ["Its by-product was taken away and the rest relaxed. A short scan of any bond that held it met nothing harder than the reaction itself, but no saddle was searched for, so the rate is an upper limit.", "A path with a saddle 0.29 eV lower was passed over, for its poorer product or its other stages."]}}, "log10_rate_of_the_fastest_reaction_per_site_per_second": {"r²SCAN+rVV10": [-4.4, -2.1, -0.9], "rev-vdW-DF2": [-4.2, -2.1, -1.0], "optB88-vdW": [-8.2, -5.2, -2.9], "HSE06-D3(BJ)": [-4.1, -1.8, -0.6], "ωB97M-V": [-5.3, -2.5, -0.9], "spread": [4.1, 3.4, 2.3]}, "other_reactions": [{"equation": "Mo(C₆H₆)(C₆H₆·H)* + H₂ → Mo(C₆H₆·H)(H₂)* + C₆H₆, with further changes of bonds, with the co-reactant's H–H bond parted", "doubts": ["Some of these results are doubtful; see the notes after them."], "r²SCAN+rVV10": {"top_eV": 1.06, "reaction_energy_with_the_by_product_in_the_gas_eV": 1.17}, "notes_on_the_results": {"doubts": ["Its top is a constrained structure, and no saddle.", "Bonds other than its own changed too, and the energies include that."]}}, {"equation": "Mo(C₆H₆)(C₆H₆·H)* + H₂ → MoH(C₆H₆)* + C₆H₆·H₂", "doubts": ["Some of these results are doubtful; see the notes after them."], "r²SCAN+rVV10": {"top_eV": 0.84, "reaction_energy_with_the_by_product_in_the_gas_eV": 1.67}, "notes_on_the_results": {"doubts": ["One of its bonds parts where no saddle was located, so its saddle is that of another stage."]}}]}}, "comparison": {"about": "These are calculated steps on ideal slabs, and no forecast of whether or where a film grows, even where the methods agree. A rule that we built on such steps called 22 of 50 published cases of selective deposition rightly (44%), where always saying “no selectivity” gets 25. What follows comes from the same states as the rates above. The precursor's uptake is how often an empty site gains it for at least a second. Where the bound molecule stays that long, every collision is assumed to count, less any that a calculated saddle before that state turns back. Otherwise it's the collisions times the chance of its likeliest reaction that leaves its central atom there. It has a range where a product can fall back or carry that atom off, or where the whole molecule, if it ignored its neighbours, would fill most sites but leaves within a second, as the further step that uses that state up takes a second or no time. Where r²SCAN+rVV10 has a by-product leave within that second, its calculated exit is the further step, and gives no range.", "log10_of_the_precursor's_uptake_on_oxidised Cu_over_that_on_SiO₂": {"r²SCAN+rVV10": ["-6.7 to -1.5", "-5.2 to 1.6", "-4.4 to 3.7"], "rev-vdW-DF2": ["-8.3 to -4.9", "-6.6 to -1.2", "-6.3 to 1.4"], "optB88-vdW": ["-11.3 to -6.9", "-9.3 to -3.6", "-7.7 to -0.6"], "HSE06-D3(BJ)": ["-7.0 to -4.4", "-5.4 to -0.7", "-4.3 to 1.8"], "spread": [5.4, 5.2, 4.3]}, "at_250_C": "By r²SCAN+rVV10, on oxidised Cu the precursor is taken up by reacting (Mo(C₆H₆)₂ → C₁₂H₁₁Mo* + H*, by C–H scission), at about 10^-5 s⁻¹, or at about 10^-4 s⁻¹ if the product of another path (O–H* + Mo(C₆H₆)₂ → O–Mo(C₆H₆)(C₆H₆·H)*), which can fall back, is used up at once. On oxidised Cu that reaction may have an easier way than the one that is given, so the rate may be too low. On SiO₂ the precursor is taken up by reacting (O–H* + Mo(C₆H₆)₂ → O–Mo(C₆H₆)(C₆H₆·H)*), at about 10^-5 s⁻¹, or at about 10^0 s⁻¹ if that product, which can fall back, is used up at once. On SiO₂ that reaction may have an easier way than the one that is given, so the rate may be too low. Its calculated uptake is left undecided between the two by r²SCAN+rVV10 and HSE06-D3(BJ), but at least tenfold faster on SiO₂ by rev-vdW-DF2 and optB88-vdW."}}